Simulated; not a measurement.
{"formula": "Sr2RhIrGe2", "space_group": "Ibam", "property": "relaxed structure and formation energy", "method": {"name": "r²SCAN+rVV10", "program": "dft", "known_error": "On layered crystals in our tests, it missed measured formation enthalpies by 0.08 eV per atom and volumes by 1.9% on average. Its competing phases and elements may have used any of our builds. Put on one zero, their energies agreed within 0.13 meV per atom in nine of ten, but about one magnetic run in fifty ended in another state."}, "notes": ["A learned potential took the relaxation's first steps, and DFT finished it. No distortion of lower symmetry was looked for, except any that an order of spins or orbitals brings, so the crystal may be unstable against one.", "The values with spin–orbit coupling rest on a further run, with no atom moved. All the others leave it out.", "The hull is built from a list of measured and predicted phases of these elements, in the same method. Most of those were relaxed by a learned potential and then loosely by DFT, which in a few left the potential's cell as it was.", "In our tests the cohesive energies of 22 transition metals missed by 0.4 eV per atom on average, and a compound carries its elements' errors in proportion.", "The states at the Fermi level are averaged over about 0.1 eV.", "Our list of phases has no other structure of this formula, so none was compared."], "caution": "Some of these results are doubtful; see the notes after them.", "values": {"formation_energy_eV_per_atom": -0.704, "energy_above_hull_meV_per_atom": 13, "cohesive_energy_eV_per_atom": 4.94, "band_gap_eV": 0.0, "states_at_fermi_level_per_eV_per_atom": 0.47, "unenhanced_sommerfeld_coefficient_mJ_per_K2_per_mol_of_atoms": 1.11, "density_g_per_cm3": 6.98, "volume_Å3_per_atom": 24.42, "magnetic_order": "none", "formation_energy_with_spin_orbit_eV_per_atom": -0.696, "band_gap_with_spin_orbit_eV": 0.0, "states_at_fermi_level_with_spin_orbit_per_eV_per_atom": 0.47, "dimensions_of_bonding": 2, "is_polar": false, "nearest_neighbours_Å": {"Ir–Ge": 2.46, "Rh–Ge": 2.47, "Sr–Ge": 3.21}, "neighbours": {"Sr": "4 Ge at 3.21 Å, 2 Rh at 3.34 Å, 2 Ir at 3.34 Å and 4 Sr (2 at 4.15 and 2 at 4.16 Å) [1 more Ge at 3.94 Å]", "Rh": "4 Ge at 2.47 Å, 2 Rh at 2.94 Å, 2 Ir at 2.94 Å and 4 Sr at 3.34 Å", "Ir": "4 Ge at 2.46 Å, 2 Ir at 2.94 Å, 2 Rh at 2.94 Å and 4 Sr at 3.34 Å", "Ge": "2 Ir at 2.46 Å, 2 Rh at 2.47 Å and 4 Sr at 3.21 Å"}, "shortest_distances_of_other_pairs_Å": {"Ge–Ge": 3.96}, "lowest_mixture_of_other_formulas": [{"formula": "Sr3Ir2Ge2", "space_group": "Pbcm", "share_of_atoms": 0.583, "formation_energy_eV_per_atom": -0.621, "structure_is_from": "Alexandria"}, {"formula": "SrRh2Ge2", "space_group": "I4/mmm", "share_of_atoms": 0.417, "formation_energy_eV_per_atom": -0.853, "structure_is_from": "the Materials Project"}], "energy_above_that_mixture_meV_per_atom": 13}, "structure": {"cell": {"a": 5.876, "b": 16.982, "c": 5.874}, "sites": [["Sr", "8j", 0.2492, 0.1539, 0], ["Rh", "4a", 0, 0, 0.25], ["Ir", "4b", 0.5, 0, 0.25], ["Ge", "8j", 0.2494, 0.4218, 0]], "relaxed_in": "r²SCAN+rVV10", "before_relaxation": {"source": "a calculated one from the Alexandria database", "space_group": "Ibam", "cell": {"a": 5.962, "b": 16.614, "c": 5.957}, "sites": [["Sr", "8j", 0.2489, 0.1562, 0], ["Rh", "4a", 0, 0, 0.25], ["Ir", "4b", 0.5, 0, 0.25], ["Ge", "8j", 0.2488, 0.4185, 0]]}}, "notes_on_the_results": {"notes": ["The strongest bonds, judged by their lengths, form layers, and the shortest contact between those is Sr–Sr at 4.39 Å.", "The formation energy is relative to fcc Sr (ferromagnetic in r²SCAN+rVV10, unlike the real metal; the moments lower that metal by about 8 meV per Sr atom), fcc Rh, fcc Ir and diamond Ge.", "No lower state came from starting with parallel spins.", "The Sr–Sr contact of 4.39 Å isn't counted as a bond, but is at most 5% longer than the bonds in Sr metal, so the crystal's bonding may well be three-dimensional after all."]}, "run_times": {"relaxation_and_ground_state": ["The learned potential PET-MAD, first guess at the structure, which DFT may not use (12 atoms): 15 s on 4 vCPUs (AMD EPYC).", "r²SCAN+rVV10 single point, 2 runs (12 atoms): 16 s (32 k-points, spin-polarised) and 17 s (120 k-points, light settings) on 4 vCPUs (AMD EPYC).", "r²SCAN+rVV10 single point, 3 runs (12 atoms): from 8 s (288 k-points) to 11 s (120 k-points, spin-polarised, light settings) on 16 vCPUs (AMD EPYC), summing to 29 s.", "r²SCAN+rVV10 relaxation, 3 runs (12 atoms): from 9 s (147 k-points, 2 steps) to 32 s (147 k-points, spin-polarised, 7 steps) on 16 vCPUs (AMD EPYC), summing to 71 s.", "r²SCAN+rVV10 single point with band energies (12 atoms, 147 k-points, bands at 143 k-points): 18 s on 16 vCPUs (AMD EPYC).", "r²SCAN+rVV10 single point with density of states (12 atoms, 64 k-points, 512-point k-mesh for the density of states): 15 s on 16 vCPUs (AMD EPYC).", "r²SCAN+rVV10+SOC single point with density of states (12 atoms, 64 k-points, 512-point k-mesh for the density of states): 37 s on 16 vCPUs (AMD EPYC).", "Together these used 49 vCPU-minutes."]}}